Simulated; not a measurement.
{"formula": "BaCuF6", "space_group": "R-3m", "property": "pair of antisites", "of": {"defect": "Ba and Cu on each other's sites", "charge": 0}, "method": {"name": "r²SCAN supercell, relaxed in a fixed cell", "program": "dft", "known_error": "It wasn't checked against measurement; in our tests larger cells changed it by up to 0.52 eV, and may change it by more where the two atoms aren't neighbours or leave their sites."}, "notes": ["The remaining notes are on the crystal's structure and ground state.", "Without a U, r²SCAN can turn an insulating oxide or halide with moments into a metal.", "r²SCAN can give a metal moments that are too large, or that the real one lacks, and can choose the wrong order."], "caution": "The crystal's structure or ground state is in some doubt; see the notes after the results.", "values": {"energy_to_exchange_two_nearby_atoms_eV": null}, "structure": {"cell": {"a": 7.373, "c": 6.968}, "sites": [["Ba", "3a", 0, 0, 0], ["Cu", "3b", 0, 0, 0.5], ["F", "18h", 0.114, 0.886, 0.6572]], "relaxed_in": "r²SCAN", "starting_structure": "a calculated one, made by putting other elements into a structure from the Materials Project or the Crystallography Open Database and relaxing it with the learned potential PET-OMat"}, "ground_state": {"method": "r²SCAN", "program": "dft", "energy_above_hull_meV_per_atom": 11, "magnetic_order": "ferromagnetic", "kind_of_order_is_decided_in_this_method": false}, "notes_on_the_results": {"notes": ["Its energy isn't settled. The crystal itself has a lower form, into which the defect lets it relax. With both atoms back on their own sites, the supercell of 64 atoms relaxes to 6 meV per atom under the crystal, or 0.40 eV in all. There F has moved furthest, by 0.16 Å, and to within 0.1 Å the space group is C2/m. In a metal, so small a gain may come from the sampling of k-points. In a supercell of 64 atoms that repeats every 9.7 Å, the calculation gave 4.97 eV for the exchange of Ba–Cu (3.48 Å). The swap is set against the supercell relaxed without it, which lies 0.40 eV under the undistorted crystal. The cell's net moment changed by −4.00 μB. A lone swap's energy in this crystal may be very different, so nothing here counts as a value. A learned potential (PET-OMat) finds the crystal itself ready to distort, as DFT does, so DFT started from the undistorted crystal. Other minima weren't looked for, and one may be lower.", "The remaining notes are on the crystal's structure and ground state.", "The magnetic order is undecided, since the lowest states are too close to rank with confidence.", "The Cu ions lie on a symmetry axis and, by a rough count from the net moment, may have their d level partly filled. Uniform strains that split it led to no clearly lower state, but no run started from a Jahn–Teller distortion that alternates from ion to ion. So r²SCAN could have missed a gap that needs such a distortion, or an order of the orbitals or charges."]}, "run_times": {"this_property": ["The learned potential PET-OMat, relaxations of a supercell with an antisite pair (64 atoms, 1 defect position): 51 s on 16 vCPUs (AMD EPYC).", "r²SCAN relaxation in a fixed cell, 2 runs (64 atoms, 3×3×3 k-mesh, spin-polarised): 3.1 min (16 steps) and 3.2 min (11 steps) on 16 vCPUs (AMD EPYC).", "r²SCAN single point, 4 runs (spin-polarised): from 10 s (8 atoms, 1,280 k-points) to 5.6 min (64 atoms, 160 k-points) on 16 vCPUs (AMD EPYC), summing to 10 min.", "r²SCAN single point (8 atoms, 6×6×6 k-mesh, spin-polarised): 8 s on 4 vCPUs (AMD EPYC).", "Together these used 4.6 vCPU-hours.", "Its runs, timed or not, include those on the perfect crystal."]}}